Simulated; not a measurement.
{"formula": "La12Co6Pt", "space_group": "Im-3", "property": "magnetic moments under pressure", "method": {"name": "r²SCAN, from cells of slightly less and more volume with the shape and atoms relaxed, at 0 K", "program": "dft", "known_error": "In our tests of r²SCAN on three strongly magnetic metals, the net moment's fall with pressure was within 12% of the measured one in two of them, but three times too small in YFe₂, and in 29 crystals whose d ln m/d ln V was 1 or more, another meta-GGA found no magnetic order in half, and typically differed by a factor of two in the rest."}, "notes": ["The values leave out spin–orbit coupling.", "The remaining notes are on the crystal's structure and ground state.", "r²SCAN puts the magnetic metals Cr, Fe and Co too low in energy beside many of their compounds, so one that has been made can seem unstable, most of all where that element is among its competing phases.", "A non-collinear magnetic order, of which none was calculated, may be lower.", "r²SCAN can give a metal moments that are too large, or that the real one lacks, and can choose the wrong order."], "caution": "Some of these results are doubtful; see the notes after them.", "values": {"log_moment_slope_with_log_volume": 2.56, "hydrostatic_bulk_modulus_GPa": 40.9}, "structure": {"cell": {"a": 10.034}, "sites": [["La", "24g", 0, 0.1891, 0.3029], ["Co", "12e", 0.1128, 0, 0.5], ["Pt", "2a", 0, 0, 0]], "relaxed_in": "r²SCAN", "starting_structure": "a guess, made by putting other elements into a known structure and scaling its cell"}, "ground_state": {"method": "r²SCAN", "program": "dft", "energy_above_hull_meV_per_atom": 122, "magnetic_order": "antiferromagnetic", "kind_of_order_is_decided_in_this_method": false}, "notes_on_the_results": {"notes": ["With 2% less and more volume (steps of 0.02 in ln V), and the shape and atoms relaxed, in the same magnetic order, the pressure changes by +0.86 and −0.78 GPa, which is a bulk modulus of 40.9 GPa.", "The integral of the spin density's size, which is 0.51 μB per atom, changes by −5.18% when squeezed and by +5.07% when stretched, so d ln m/d ln V is 2.56.", "Its elastic constants didn't settle whether the structure is mechanically stable, and these results are for it with its symmetry kept.", "The remaining notes are on the crystal's structure and ground state.", "The magnetic order is undecided, since the lowest states are too close to rank with confidence.", "In its magnetic order, a distortion strains the crystal by up to 0.6% and shifts atoms by up to 0.06 Å, which is averaged out in the structure that is given."]}, "run_times": {"this_property": ["r²SCAN relaxation in a fixed cell, 8 runs (38 atoms, 96 k-points, spin-polarised): from 2.8 min (2 steps) to 7.8 min (4 steps) on 16 vCPUs (Intel Xeon), summing to 38 min."]}}